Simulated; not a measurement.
{"formula": "Zr2Ni2InSb", "space_group": "I-42d", "property": "dielectric response", "method": {"name": "r²SCAN perturbation theory, at 0 K", "program": "dft"}, "notes": ["In our tests on crystals that have gaps under 1.5 eV and no Pb or Bi, the electronic permittivity was up to 40% off.", "The indices and the reflectance, at normal incidence, hold well below the gap and above the vibrations, and the polarisability is by Clausius and Mossotti's relation. A single permittivity is a mean over directions, and the single index and the reflectance follow from the mean electronic permittivity. The principal indices are listed lowest first, and the birefringence is their spread.", "Tensors have x along a and y in the plane of a and b, and a Born tensor is that of the atom at its site's listed position, with a row for each direction of the field.", "The listed frequencies are harmonic, at Γ and transverse, with each degenerate set given once. Stability away from Γ wasn't calculated.", "The static permittivity is for a cell that keeps its shape, so it leaves out any part from a piezoelectric strain.", "The values leave out spin–orbit coupling.", "The remaining notes are on the crystal's structure and ground state.", "In an intermetallic compound, boride, carbide or silicide of a transition metal, the gap in r²SCAN can be too wide as well as too narrow."], "caution": "Some of these results are doubtful; see the notes after them.", "structure": {"cell": {"a": 6.107, "c": 12.239}, "sites": [["Zr", "8c", 0, 0, 0.2459], ["Ni", "8d", 0.2598, 0.25, 0.125], ["In", "4a", 0, 0, 0], ["Sb", "4b", 0, 0, 0.5]], "relaxed_in": "r²SCAN", "starting_structure": "a calculated one from the Open Quantum Materials Database"}, "values": {"static_permittivity": 26.6, "electronic_permittivity": 20.9, "ionic_permittivity": 5.68, "refractive_index": 4.57, "principal_refractive_indices": [4.56, 4.578, 4.578], "birefringence": 0.018, "reflectance_below_the_gap": 0.411, "electronic_polarisability_Å3_per_formula_unit": 23.7, "static_permittivity_tensor": [[26.7, 0, 0], [0, 26.7, 0], [0, 0, 26.3]], "electronic_permittivity_tensor": [[21.0, 0, 0], [0, 21.0, 0], [0, 0, 20.8]], "born_charges_e": [{"site": "Zr", "mean": 2.75, "tensor": [[2.84, 0.45, 0], [0.46, 2.69, 0], [0, 0, 2.7]]}, {"site": "Ni", "mean": -3.69, "tensor": [[-3.72, 0, 0], [0, -3.69, -0.02], [0, -0.39, -3.67]]}, {"site": "In", "mean": 0.71, "tensor": [[0.74, 0.07, 0], [-0.07, 0.74, 0], [0, 0, 0.64]]}, {"site": "Sb", "mean": 1.19, "tensor": [[1.13, -0.16, 0], [0.16, 1.13, 0], [0, 0, 1.3]]}], "infrared_active_frequencies_cm-1": [98, 103, 112, 140, 169, 173, 192, 193, 218, 221, 222, 226, 229, 230], "permittivity_that_each_adds": [0.06, 0.01, 0.02, 0.0, 0.0, 0.0, 0.02, 0.02, 0.73, 0.36, 2.01, 1.44, 0.31, 0.7], "other_optical_frequencies_cm-1": [96, 142, 179, 179, 200, 201, 221, 223, 225], "highest_polar_longitudinal_frequency_cm-1": 253}, "ground_state": {"method": "r²SCAN", "program": "dft", "energy_above_hull_meV_per_atom": 0, "magnetic_order": "none"}, "notes_on_the_results": {"notes": ["The k-mesh may be coarse for the vibrations. It wasn't refined further, since a small error in their forces would change the static permittivity by under 4%.", "The least direct gap is only 0.60 eV in r²SCAN, whose gaps are usually too narrow, so the electronic permittivity and the figures that grow with it may be too large. In our tests r²SCAN's ε∞ was 7% above measurement in GaAs, but 29% in Cu₂O, whose band edge has d states.", "Of the 5.68 that the ions add to the mean permittivity, 2.01 comes from the vibration at 222 cm⁻¹ (kinetic energy 51% Ni, 28% Zr and 19% Sb), 1.44 from that at 226 cm⁻¹ (75% Ni and 24% Zr) and 0.73 from that at 218 cm⁻¹ (49% Zr, 24% Ni and 23% In). The polar vibrations' mean frequency, weighted by what each adds and taken over inverse squares, is 224 cm⁻¹. That leaves out those under 192 cm⁻¹, which together add only 0.09.", "The lowest optical vibration's kinetic energy is 41% Zr, 35% In and 24% Sb, and the highest one's 46% Zr, 29% Ni and 24% Sb."], "on_the_method": {"known_error": "In our tests against measurements, in r²SCAN, electronic permittivities over 5, in transition metals' compounds, were typically 16% too high (12 crystals), and static ones from 20 to 40 were 16% off (20, mostly measured at room temperature)."}}, "run_times": {"this_property": ["r²SCAN DFPT Γ-point phonons, permittivity and Born charges with their ground state (12 atoms, 200 k-points, further k-points of its own for the field's response): 2.7 min on 16 vCPUs (AMD EPYC)."]}}